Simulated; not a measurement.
{"formula": "NiSnF6", "space_group": "C2/m", "property": "orbital make-up of the electronic states", "method": {"name": "r²SCAN+U (U = 2.4 eV on Ni), with Löwdin's projections of the states", "program": "our DFT code", "known_error": "In our tests on eleven compounds of Cr to Ni, VASP's U, which acts on other orbitals than our DFT code's, gave the d states 1 to 9 points more of the valence edge, in one made the lowest empty state another band's, and moved the d states' centre up by up to 0.4 eV and the anion's p down by up to 0.6 in the five where those were compared, while another choice of orbitals often changes a share by 10 to 60% of itself."}, "notes": ["Our DFT code projects the states on free atoms' orbitals, made orthogonal by Löwdin's method, and our own script averages over energy, so counts and shares are approximate.", "A shell's centre is the mean energy of the middle 80% of its filled states, over all its element's atoms, and its marks are the means around their 10% and 90% points. Its count includes its share of the bonds, so a formally empty shell has one too.", "What a shell has below the lowest energy that is counted, as in the 2s bands of N, O and F, is left out, so its count can be short.", "Energies are from the valence-band top, and states are counted down to −12 eV, or −17 for Sn 5s. A shell may have gaps between its marks, so its centre is a mean and needn't be a level. Weight in a distant band can pull a mark far out, and the centre too.", "The U lowers the filled states of the shell that it acts on and raises the empty ones, so these figures depend on its size.", "The shares of the highest filled and the lowest empty state are means over any states that are degenerate with them. Those within 0.3 eV can differ, since a flatter band nearby can outweigh that state.", "The rest of the states lies in shells that aren't named, such as most elements' outer s, or in no orbital, as between the atoms. At the lowest empty state it is so large that the named shells are a poor description. Most metals' empty p shells aren't projected on, so their neighbours' counts and shares take in part of that weight.", "These states are calculated without spin–orbit coupling, which would split Sn 5p.", "The remaining notes are on the crystal's structure and ground state.", "In our tests on five chlorides and bromides, the gap in r²SCAN with a U was up to 1.5 eV too narrow. We have tested no fluoride, whose gap may be several eV too narrow.", "r²SCAN+U can choose the wrong magnetic order, or give one to a crystal that really has none."], "caution": "The crystal's structure or ground state is in some doubt; see the notes after the results.", "values": {"filled_shells": {"Ni 3d": {"electrons_per_atom": 8.1, "centre_eV": -1.34, "lower_mark_eV": -4.2, "upper_mark_eV": -0.1}, "Sn 5s": {"electrons_per_atom": 0.5, "centre_eV": -6.9, "lower_mark_eV": -7.1, "upper_mark_eV": -4.8}, "Sn 5p": {"electrons_per_atom": 0.6, "centre_eV": -4.24, "lower_mark_eV": -5.3, "upper_mark_eV": -2.1}, "F 2p": {"electrons_per_atom": 5.7, "centre_eV": -2.72, "lower_mark_eV": -5.1, "upper_mark_eV": -1.3}}, "shares_within_0.3_eV_of_the_valence_band_top_percent": {"Ni 3d": 79, "F 2p": 20}, "shares_within_0.3_eV_of_the_conduction_band_bottom_percent": {"Sn 5s": 46, "F 2p": 14, "Ni 3d": 1, "Sn 5p": 1, "the rest": 39}, "shares_of_the_highest_filled_state_percent": {"Ni 3d": 73, "F 2p": 26}, "shares_of_the_lowest_empty_state_percent": {"Sn 5s": 45, "F 2p": 12, "the rest": 43}}, "structure": {"cell": {"a": 9.22, "b": 5.598, "c": 5.304, "beta": 125.11}, "sites": [["Ni", "2a", 0, 0, 0], ["Sn", "2d", 0, 0.5, 0.5], ["F", "4i", 0.2523, 0, 0.1313], ["F", "8j", 0.0603, 0.2518, 0.3119]], "relaxed_in": "r²SCAN+U (U = 2.4 eV on Ni)", "starting_structure": "a calculated one from the Alexandria database"}, "ground_state": {"method": "r²SCAN+U", "program": "our DFT code", "energy_above_hull_meV_per_atom": 12, "magnetic_order": "antiferromagnetic"}, "notes_on_the_results": {"notes": ["The remaining notes are on the crystal's structure and ground state.", "The crystal lies 12 meV per atom above another structure of this formula, one from the Materials Project in space group R-3."]}, "run_times": {"this_property": ["Our DFT code, r²SCAN+U single point with density of states (16 atoms, 100 k-points, 968-point k-mesh for the density of states, spin-polarised): 76 s on 16 vCPUs (AMD EPYC)."]}}